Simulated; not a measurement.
{"formula": "CuMg7O8", "space_group": "P4/mmm", "property": "effective masses", "method": {"name": "HSE06 without spin–orbit coupling or phonons, as the bare bands' conductivity masses, averaged over each edge's carriers at 300 K", "program": "dft"}, "notes": ["The calculated cell is nearly 8 copies of a smaller one. That folds the bands, so the next band can be the same one, brought from another wavevector.", "Holes at 300 K, from the DFT code's levels in HSE06, without spin–orbit coupling, which isn't set up here for magnets. The sums are on a k-mesh of 4,704 points, which is filled where there are carriers. HSE06's levels were found at 43 distinct points, and give a gap of 0.81 eV.", "The remaining notes are on the crystal's structure and ground state.", "Without a U, r²SCAN can turn an insulating oxide or halide with moments into a metal.", "r²SCAN can give a metal moments that are too large, or that the real one lacks, and can choose the wrong order."], "caution": "Some of these results are doubtful; see the notes after them.", "structure": {"cell": {"a": 4.211, "c": 8.381}, "sites": [["Cu", "1a", 0, 0, 0], ["Mg", "1b", 0, 0, 0.5], ["Mg", "1c", 0.5, 0.5, 0], ["Mg", "1d", 0.5, 0.5, 0.5], ["Mg", "4i", 0, 0.5, 0.248], ["O", "2e", 0, 0.5, 0.5], ["O", "2f", 0, 0.5, 0], ["O", "2g", 0, 0, 0.2507], ["O", "2h", 0.5, 0.5, 0.2492]], "relaxed_in": "r²SCAN", "starting_structure": "a calculated one, made by putting other elements into a structure from the Materials Project or the Crystallography Open Database and relaxing it with the learned potential PET-OMat"}, "values": {"electron_mass_mₑ": 1.1, "electron_mass_in_the_lightest_direction_mₑ": 0.81, "electron_mass_in_the_heaviest_direction_mₑ": 6.5, "electron_density_of_states_mass_mₑ": 0.88, "effective_density_of_conduction_states_at_300_K_per_cm3": 2.1e+19, "hole_mass_mₑ": 0.77, "hole_mass_in_the_lightest_direction_mₑ": 0.51, "hole_mass_in_the_heaviest_direction_mₑ": "over 50", "hole_density_of_states_mass_mₑ": 1.2, "effective_density_of_valence_states_at_300_K_per_cm3": 3.3e+19}, "ground_state": {"method": "r²SCAN", "program": "dft", "energy_above_hull_meV_per_atom": 23, "magnetic_order": "ferromagnetic", "kind_of_order_is_decided_in_this_method": false}, "notes_on_the_results": {"notes": ["Electrons at 300 K, from the DFT code's levels in HSE06, without spin–orbit coupling, which isn't set up here for magnets. The sums are on a k-mesh of 2,400 points, which is filled where there are carriers. HSE06's levels were found at 36 distinct points, and give a gap of 0.81 eV.", "Over all their valleys, the conductivity mass is 0.81 mₑ in the ab plane and 6.50 along c, with a harmonic mean of 1.15. The density-of-states mass is 0.88 mₑ, and so the complexity factor is 0.7, which is that mass over the conductivity mass's harmonic mean in all three directions, both unrounded, to the power 3/2. Among the calculated states within 0.1 eV of the edge, the next band of its spin lies at least 2.84 eV higher at the same wavevector.", "The electrons' edge is of the minority spin. The density-of-states mass is that of one band with both spins which would hold as many carriers. In these bands the largest site moment is 0.78 μB, against r²SCAN's 0.65 μB. The masses are averaged over any magnetic domains, with the moments held in their order, which a real crystal may have lost at 300 K.", "Over all their valleys, the conductivity mass is 0.51 mₑ in the ab plane and over 1000 along c, with a harmonic mean of 0.77. The density-of-states mass is 1.19 mₑ, and so the complexity factor is 1.9, which is that mass over the conductivity mass's harmonic mean in all three directions, both unrounded, to the power 3/2. Among the calculated states within 0.1 eV of the edge, the next band of its spin lies at least 2.70 eV lower at the same wavevector.", "A mass over 50 mₑ is only rough.", "The holes' edge is of the minority spin. The density-of-states mass is that of one band with both spins which would hold as many carriers. In these bands the largest site moment is 0.78 μB, against r²SCAN's 0.65 μB. The masses are averaged over any magnetic domains, with the moments held in their order, which a real crystal may have lost at 300 K.", "The remaining notes are on the crystal's structure and ground state.", "The magnetic order is undecided, since the lowest states are too close to rank with confidence.", "The Cu ions lie on a symmetry axis and, by a rough count from the net moment, may have their d level partly filled, and no run started from a Jahn–Teller distortion that alternates from ion to ion. So r²SCAN could have missed a gap that needs such a distortion, or an order of the orbitals or charges.", "The ground state's Fermi level lies about 1.2 eV below a gap of about 1.9 eV, with 1 hole between them for every 16 atoms."], "on_the_method": {"known_error": "We have no test on magnets or on so narrow a gap, and in our tests on 15 crystals without moments and with gaps over 1 eV, HSE06's electron masses were typically 10% from the measured ones, while holes' are less sure."}}, "run_times": {"this_property": ["HSE06 single point with band energies, 19 runs (16 atoms, 128 k-points, spin-polarised): from 2.3 min (bands at 3 k-points) to 12 min (bands at 6 k-points) on 16 vCPUs, summing to 1.8 h.", "PBEsol+U single point, 6 runs (16 atoms, 18 k-points, spin-polarised): 5 to 9 s each on 4 vCPUs (AMD EPYC), summing to 39 s.", "PBEsol+U search for the lowest filling of the orbitals (16 atoms, 18 k-points, spin-polarised, light settings): 4 s on 4 vCPUs (AMD EPYC).", "Together these used 28 vCPU-hours."]}}